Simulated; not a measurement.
{"formula": "Bi14O20(SO4)", "space_group": "Cm", "property": "band gap under pressure", "method": {"name": "r²SCAN, from cells of slightly less and more volume with the shape and atoms relaxed, at 0 K", "program": "dft", "known_error": "In our tests of r²SCAN on nine mostly stiff crystals without moments, the gap's dE/d ln V was on average 1.0 eV from the measured one and its dE/dP 7 meV per GPa, though a soft crystal's error per GPa can be many times that."}, "notes": ["The slopes leave out spin–orbit coupling, which can change them.", "The remaining notes are on the crystal's structure and ground state.", "With spin–orbit coupling a gap in r²SCAN is usually too narrow, so it needn't be nearer the real one than the gap without."], "caution": "Some of these results are doubtful; see the notes after them.", "structure": {"cell": {"a": 12.327, "b": 17.25, "c": 8.71, "beta": 134.94}, "sites": [["Bi", "2a", 0, 0, 0], ["Bi", "2a", 0.1094, 0, 0.682], ["Bi", "2a", 0.3404, 0, 0.5667], ["Bi", "2a", 0.7677, 0, 0.106], ["Bi", "4b", 0.0534, 0.1566, 0.3427], ["Bi", "4b", 0.1584, 0.3317, 0.7384], ["Bi", "4b", 0.2538, 0.169, 0.14], ["Bi", "4b", 0.3504, 0.3288, 0.5257], ["Bi", "4b", 0.4469, 0.1702, 0.9328], ["S", "2a", 0.5144, 0, 0.3302], ["O", "2a", 0.3479, 0, 0.1238], ["O", "2a", 0.5294, 0, 0.5165], ["O", "4b", 0.0499, 0.3778, 0.8315], ["O", "4b", 0.0508, 0.1225, 0.8353], ["O", "4b", 0.088, 0.4295, 0.3417], ["O", "4b", 0.1309, 0.2449, 0.1596], ["O", "4b", 0.176, 0.0773, 0.2791], ["O", "4b", 0.2311, 0.0787, 0.6422], ["O", "4b", 0.304, 0.2434, 0.6623], ["O", "4b", 0.2991, 0.2556, 0.0043], ["O", "4b", 0.3718, 0.423, 0.0338], ["O", "4b", 0.427, 0.4219, 0.3909], ["O", "4b", 0.4803, 0.256, 0.5119]], "relaxed_in": "r²SCAN", "starting_structure": "a calculated one from the Materials Project"}, "values": {"gap_slope_with_pressure_meV_per_GPa": -19.3, "gap_slope_with_log_volume_eV": 0.97, "least_direct_gap_slope_with_log_volume_eV": 1.63, "hydrostatic_bulk_modulus_GPa": 50.2}, "ground_state": {"method": "r²SCAN", "program": "dft", "energy_above_hull_meV_per_atom": 0, "band_gap_eV": 3.26, "band_gap_with_spin_orbit_eV": 2.9, "magnetic_order": "none"}, "notes_on_the_results": {"notes": ["With 2% less and more volume (steps of 0.02 in ln V), and the shape and atoms relaxed, the pressure changes by +1.10 and −0.90 GPa, which is a bulk modulus of 50.2 GPa. Each 1% of volume changes a by 0.42%, b by 0.16% and c by 0.42%, and the angles too.", "The r²SCAN gap changes by −21 meV when squeezed and by +18 meV when stretched, so dE/d ln V is 0.97 eV and dE/dP is −19.3 meV per GPa.", "The least direct gap changes by −31 meV when squeezed and by +34 meV when stretched, so its dE/d ln V is 1.63 eV and its dE/dP is −32.5 meV per GPa.", "Its elastic constants didn't settle whether the structure is mechanically stable, and these results are for it with its symmetry kept.", "A slope of under 1 eV in the volume is within the method's error, so even its sign is unsure.", "The remaining notes are on the crystal's structure and ground state.", "The ground state's band edges weren't searched for again with spin–orbit coupling, so its gap with that may be too wide.", "Without spin–orbit coupling, a wide gap in r²SCAN of an oxide of Bi is typically within about 10% of the measured edge of absorption."]}, "run_times": {"this_property": ["r²SCAN relaxation in a fixed cell, 7 runs (39 atoms, 72 k-points): from 75 s (1 step) to 4.7 min (7 steps) on 16 vCPUs (AMD EPYC), summing to 25 min.", "r²SCAN single point with band energies, 3 runs (39 atoms, 16 k-points, bands at 28 k-points): 38 to 46 s each on 16 vCPUs (AMD EPYC), summing to 2.1 min.", "Together these used 7.3 vCPU-hours."]}}